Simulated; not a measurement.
{"formula": "CaBeSi2O6", "space_group": "C2/c", "property": "orbital make-up of the electronic states", "method": {"name": "r²SCAN, with Löwdin's projections of the states", "program": "our DFT code", "known_error": "In our tests on 61 crystals, our DFT code and VASP agreed within 0.05 eV on a centre and 1 point on a share nine times in ten, but another choice of orbitals often changes a share by 10 to 60% of itself, and typically moves a centre by 0.1 eV, or by 0.3 for an early metal's d and 0.7 for a metal's p."}, "notes": ["Our DFT code projects the states on free atoms' orbitals, made orthogonal by Löwdin's method, and our own script averages over energy, so counts and shares are approximate.", "A shell's centre is the mean energy of the middle 80% of its filled states, over all its element's atoms, and its marks are the means around their 10% and 90% points. Its count includes its share of the bonds, so a formally empty shell has one too.", "What a shell has below the lowest energy that is counted, as in the 2s bands of N, O and F, is left out, so its count can be short.", "Energies are from the valence-band top, and states are counted down to −12 eV. A shell may have gaps between its marks, so its centre is a mean and needn't be a level. Weight in a distant band can pull a mark far out, and the centre too.", "The shares of the highest filled and the lowest empty state are means over any states that are degenerate with them. Those within 0.3 eV can differ, since a flatter band nearby can outweigh that state.", "The empty d shell of Ca is projected on for the shares, and not for the counts.", "The d shell of Ca is wide enough to take in part of the neighbours' states, so its weight in the filled states can be too high.", "The remaining notes are on the crystal's structure and ground state.", "The gap in r²SCAN is typically 20 to 30% too narrow, by our tests."], "caution": "Some of these results are doubtful; see the notes after them.", "structure": {"cell": {"a": 9.79, "b": 9.598, "c": 5.443, "beta": 115.25}, "sites": [["Ca", "4e", 0, 0.1231, 0.25], ["Be", "4e", 0, 0.7958, 0.25], ["Si", "8f", 0.1948, 0.4169, 0.152], ["O", "8f", 0.0948, 0.2792, 0.0381], ["O", "8f", 0.1216, 0.0985, 0.7072], ["O", "8f", 0.1584, 0.4726, 0.4036]], "relaxed_in": "r²SCAN", "starting_structure": "a calculated one from the Alexandria database"}, "values": {"filled_shells": {"Si 3p": {"electrons_per_atom": 0.9, "centre_eV": -4.31, "lower_mark_eV": -6.5, "upper_mark_eV": -1.9}, "O 2p": {"electrons_per_atom": 5.2, "centre_eV": -2.48, "lower_mark_eV": -5.9, "upper_mark_eV": -0.5}}, "shares_within_0.3_eV_of_the_valence_band_top_percent": {"O 2p": 96, "Ca 3d": 1, "the rest": 2}, "shares_within_0.3_eV_of_the_conduction_band_bottom_percent": {"Ca 3d": 12, "O 2p": 3, "Si 3p": 1, "the rest": 84}, "shares_of_the_highest_filled_state_percent": {"O 2p": 98, "the rest": 2}, "shares_of_the_lowest_empty_state_percent": {"Ca 3d": 11, "O 2p": 1, "the rest": 87}}, "ground_state": {"method": "r²SCAN", "program": "our DFT code", "energy_above_hull_meV_per_atom": 36, "magnetic_order": "none"}, "notes_on_the_results": {"notes": ["The rest of the states lies in shells that aren't named, such as most elements' outer s, or in no orbital, as between the atoms. At the conduction-band bottom it is so large that the named shells are a poor description. Most metals' empty p shells aren't projected on, so their neighbours' counts and shares take in part of that weight."]}, "run_times": {"this_property": ["Our DFT code, r²SCAN single point with density of states, 2 runs (20 atoms, 80 k-points, 891-point k-mesh for the density of states): 39 to 60 s each on 16 vCPUs (Intel Xeon).", "Of these, the runs added for the analysis of the shells (methods run: r²SCAN) used 10 vCPU-minutes.", "Of these, the runs added for the analysis of the band edges (methods run: r²SCAN) used 16 vCPU-minutes.", "A calculation may also rest on runs that weren't added for it."]}}